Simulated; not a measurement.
{"formula": "Gd2TiO5", "space_group": "Pnma", "property": "band gap and magnetic moments under pressure", "method": {"name": "r²SCAN, from cells of slightly less and more volume with the shape and atoms relaxed, at 0 K", "program": "dft", "known_error": "In our tests of r²SCAN on nine mostly stiff crystals without moments, the gap's dE/d ln V was on average 1.0 eV from the measured one and its dE/dP 7 meV per GPa, though a soft crystal's error per GPa can be many times that, and those tests say nothing of a magnet's slopes."}, "notes": ["The remaining notes are on the crystal's structure and ground state.", "A crystal with this formula and space group has been made, but this one began from another, predicted structure, and needn't have the same arrangement of atoms.", "In a wide-gap oxide of Ti, V, Nb, Ta, Mo or W, the gap in r²SCAN is typically 0 to 15% below the measured edge of absorption, by our tests.", "r²SCAN can choose the wrong magnetic order, or give one to a crystal that really has none."], "caution": "The crystal's structure or ground state is in some doubt; see the notes after the results.", "values": {"gap_slope_with_pressure_meV_per_GPa": -13.6, "gap_slope_with_log_volume_eV": 1.82, "least_direct_gap_slope_with_log_volume_eV": 1.82, "log_moment_slope_with_log_volume": 0.02, "hydrostatic_bulk_modulus_GPa": 134}, "structure": {"cell": {"a": 7.558, "b": 3.632, "c": 15.633}, "sites": [["Gd", "4c", 0.1237, 0.25, 0.2398], ["Gd", "4c", 0.1444, 0.25, 0.5743], ["Ti", "4c", 0.1407, 0.25, 0.9178], ["O", "4c", 0.2675, 0.25, 0.8195], ["O", "4c", 0.356, 0.25, 0.9864], ["O", "4c", 0.3912, 0.25, 0.4555], ["O", "4c", 0.391, 0.25, 0.1703], ["O", "4c", 0.4161, 0.25, 0.6476]], "relaxed_in": "r²SCAN", "starting_structure": "a calculated one from the Alexandria database"}, "ground_state": {"method": "r²SCAN", "program": "dft", "energy_above_hull_meV_per_atom": 46, "band_gap_eV": 3.46, "magnetic_order": "ferrimagnetic", "kind_of_order_is_decided_in_this_method": false}, "notes_on_the_results": {"notes": ["With 2% less and more volume (steps of 0.02 in ln V), and the shape and atoms relaxed, in the same magnetic order, the pressure changes by +2.85 and −2.52 GPa, which is a bulk modulus of 134 GPa. Each 1% of volume changes a by 0.40%, b by 0.23% and c by 0.37%.", "The r²SCAN gap changes by −39 meV when squeezed and by +34 meV when stretched, so dE/d ln V is 1.82 eV and dE/dP is −13.6 meV per GPa.", "The least direct gap changes by −38 meV when squeezed and by +34 meV when stretched, so its dE/d ln V is 1.82 eV and its dE/dP is −13.5 meV per GPa.", "The integral of the spin density's size, which is 1.76 μB per atom, changes by −0.05% when squeezed and by +0.05% when stretched, so d ln m/d ln V is 0.02. The net moment doesn't change.", "The remaining notes are on the crystal's structure and ground state.", "The crystal lies 46 meV per atom above another structure of this formula, one from the Materials Project in space group Pnma too but with its atoms arranged differently.", "The magnetic order is undecided, since the lowest states are too close to rank with confidence.", "The gap depends on the order: in r²SCAN and on the same k-points, another state, with opposed spins and no net moment, has a gap that is 0.05 eV wider."]}, "run_times": {"this_property": ["r²SCAN relaxation in a fixed cell, 9 runs (32 atoms, 100 k-points, spin-polarised): from 3.0 min (4 steps) to 10 min (7 steps) on 16 vCPUs (Intel Xeon), summing to 57 min.", "r²SCAN single point with band energies, 3 runs (32 atoms, 100 k-points, bands at 36 k-points, spin-polarised): 73 s to 1.9 min each on 16 vCPUs, summing to 5.0 min.", "Together these used 17 vCPU-hours."]}}